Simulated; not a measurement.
{"formula": "Hf5ZrCo6", "space_group": "Immm", "property": "orbital make-up of the electronic states", "method": {"name": "r²SCAN, with Löwdin's projections of the states", "program": "our DFT code", "known_error": "In our tests on 61 crystals, our DFT code and VASP agreed within 0.05 eV on a centre and 1 point on a share nine times in ten, but another choice of orbitals often changes a share by 10 to 60% of itself, and typically moves a centre by 0.1 eV, or by 0.3 for an early metal's d and 0.7 for a metal's p."}, "notes": ["Our DFT code projects the states on free atoms' orbitals, made orthogonal by Löwdin's method, and our own script averages over energy, so counts and shares are approximate.", "A shell's centre is the mean energy of the middle 80% of its filled states, over all its element's atoms, and its marks are the means around their 10% and 90% points. Its count includes its share of the bonds, so a formally empty shell has one too.", "Energies are from the Fermi level, and states are counted down to −12 eV, or −17 for Hf 5d and Zr 4d. A shell may have gaps between its marks, so its centre is a mean and needn't be a level. Weight in a distant band can pull a mark far out, and the centre too.", "Densities of states are of both spins, and are converged to about 5%, except beside narrow peaks and in dips. Those at the Fermi level are averaged over about 0.1 eV, so beside a steep edge they take in its tail.", "The rest of the states lies in shells that aren't named, such as most elements' outer s, or in no orbital, as between the atoms. Most metals' empty p shells aren't projected on, so their neighbours' counts and shares take in part of that weight.", "These states are calculated without spin–orbit coupling, which would split Hf 5d.", "The remaining notes are on the crystal's structure and ground state.", "r²SCAN puts the magnetic metals Cr, Fe and Co too low in energy beside many of their compounds, so one that has been made can seem unstable, most of all where that element is among its competing phases.", "r²SCAN can give a metal moments that are too large, or that the real one lacks, and can choose the wrong order."], "structure": {"cell": {"a": 4.492, "b": 6.354, "c": 13.479}, "sites": [["Hf", "2a", 0, 0, 0], ["Hf", "4i", 0, 0, 0.3326], ["Hf", "4j", 0.5, 0, 0.1665], ["Zr", "2d", 0.5, 0, 0.5], ["Co", "4h", 0, 0.2522, 0.5], ["Co", "8l", 0, 0.249, 0.1675]], "relaxed_in": "r²SCAN", "starting_structure": "a calculated one from the Alexandria database"}, "values": {"filled_shells": {"Hf 5d": {"electrons_per_atom": 3.2, "centre_eV": -2.61, "lower_mark_eV": -4.5, "upper_mark_eV": -0.8}, "Zr 4d": {"electrons_per_atom": 3.2, "centre_eV": -2.55, "lower_mark_eV": -4.5, "upper_mark_eV": -0.7}, "Co 3d": {"electrons_per_atom": 7.7, "centre_eV": -2.51, "lower_mark_eV": -3.9, "upper_mark_eV": -1.4}}, "states_at_the_fermi_level_per_eV_per_atom": 0.41, "mean_states_per_eV_per_atom_in_ranges_from_the_fermi_level": {"−1.5 to 0 eV": 0.7, "−0.3 to 0 eV": 0.39, "0 to 0.3 eV": 0.44, "0 to 1.5 eV": 0.85}, "shares_at_the_fermi_level_percent": {"Hf 5d": 49, "Co 3d": 18, "Zr 4d": 12, "the rest": 20}, "states_at_the_fermi_level_per_eV_per_atom_of_its_element": {"Hf 5d": 0.48, "Zr 4d": 0.6, "Co 3d": 0.15}}, "ground_state": {"method": "r²SCAN", "program": "our DFT code", "energy_above_hull_meV_per_atom": 2, "magnetic_order": "ferromagnetic"}, "notes_on_the_results": {"notes": ["Within 1.5 eV of the Fermi level the density of states, per eV and atom and averaged over about 0.1 eV, is highest (2.10) at the lower end of that range. Within 1.5 eV of the Fermi level it is lowest (0.37) at +0.95 eV."]}, "run_times": {"this_property": ["Our DFT code, r²SCAN single point with density of states (12 atoms, 8×8×8 k-mesh, 16×16×16 k-mesh for the density of states, spin-polarised): 2.2 min on 16 vCPUs (AMD EPYC)."]}}